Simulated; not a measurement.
{"formula": "C14H18F2N6O6", "space_group": "P-1", "property": "orbital make-up of the electronic states", "method": {"name": "r²SCAN+rVV10, with Löwdin's projections of the states", "program": "our DFT code", "known_error": "In our tests on 61 crystals, our DFT code and VASP agreed within 0.05 eV on a centre and 1 point on a share nine times in ten, but another choice of orbitals often changes a share by 10 to 60% of itself, and typically moves a centre by 0.1 eV, or by 0.3 for an early metal's d and 0.7 for a metal's p."}, "notes": ["Our DFT code projects the states on free atoms' orbitals, made orthogonal by Löwdin's method, and our own script averages over energy, so counts and shares are approximate.", "A shell's centre is the mean energy of the middle 80% of its filled states, over all its element's atoms, and its marks are the means around their 10% and 90% points. Its count includes its share of the bonds, so a formally empty shell has one too.", "Energies are from the valence-band top, and states are counted down to −12 eV. A shell may have gaps between its marks, so its centre is a mean and needn't be a level. Weight in a distant band can pull a mark far out, and the centre too.", "The shares of the highest filled and the lowest empty state are means over any states that are degenerate with them. Those within 0.3 eV can differ, since a flatter band nearby can outweigh that state.", "The rest of the states lies in shells that aren't named, such as most elements' outer s, or in no orbital, as between the atoms.", "The remaining notes are on the crystal's structure and ground state.", "In a crystal of molecules, the gap in r²SCAN+rVV10 was typically 35 to 45% narrower than by G₀W₀ in our tests."], "caution": "Some of these results are doubtful; see the notes after them.", "structure": {"cell": {"a": 5.125, "b": 6.499, "c": 12.672, "alpha": 86.97, "beta": 81.31, "gamma": 74.12}, "sites": [["C", "2i", -0.0028, 0.2786, 0.2797], ["C", "2i", 0.0099, 0.7837, 0.1595], ["C", "2i", 0.1131, 0.1933, 0.4823], ["C", "2i", 0.1951, 0.6302, 0.6311], ["C", "2i", 0.2176, 0.7471, 0.0604], ["C", "2i", 0.2418, 0.1457, 0.2944], ["C", "2i", 0.3781, 0.5119, 0.0439], ["H", "2i", -0.0083, 0.7682, 0.3152], ["H", "2i", 0.1138, 0.8098, -0.0081], ["H", "2i", 0.3631, 0.8397, 0.0683], ["H", "2i", 0.2433, 0.4201, 0.0233], ["H", "2i", 0.3994, 0.0684, 0.231], ["H", "2i", 0.4202, 0.5663, 0.4177], ["H", "2i", 0.4858, 0.0052, 0.4089], ["H", "2i", 0.48, 0.453, 0.7195], ["H", "2i", 0.5497, 0.5573, 0.8818], ["O", "2i", 0.1253, 0.7253, 0.2475], ["O", "2i", 0.1848, 0.149, 0.5737], ["O", "2i", 0.236, 0.1395, 0.8389], ["N", "2i", 0.1332, 0.6775, 0.532], ["N", "2i", 0.2967, 0.1029, 0.3958], ["N", "2i", 0.4357, 0.4996, 0.6456], ["F", "2i", 0.0726, 0.6715, 0.8188]], "relaxed_in": "r²SCAN+rVV10", "starting_structure": "a measured one from the Crystallography Open Database"}, "values": {"filled_shells": {"C 2p": {"electrons_per_atom": 2.4, "centre_eV": -5.44, "lower_mark_eV": -9.7, "upper_mark_eV": -1.8}, "H 1s": {"electrons_per_atom": 0.6, "centre_eV": -6.03, "lower_mark_eV": -10.0, "upper_mark_eV": -2.4}, "O 2p": {"electrons_per_atom": 4.7, "centre_eV": -3.62, "lower_mark_eV": -7.9, "upper_mark_eV": -0.8}, "N 2p": {"electrons_per_atom": 3.9, "centre_eV": -5.08, "lower_mark_eV": -10.4, "upper_mark_eV": -0.7}, "F 2p": {"electrons_per_atom": 5.3, "centre_eV": -6.19, "lower_mark_eV": -9.3, "upper_mark_eV": -3.6}}, "shares_within_0.3_eV_of_the_valence_band_top_percent": {"C 2p": 41, "N 2p": 35, "O 2p": 14, "F 2p": 8, "the rest": 1}, "shares_within_0.3_eV_of_the_conduction_band_bottom_percent": {"C 2p": 61, "N 2p": 31, "the rest": 6}, "shares_of_the_highest_filled_state_percent": {"C 2p": 39, "N 2p": 35, "O 2p": 17, "F 2p": 7, "the rest": 1}, "shares_of_the_lowest_empty_state_percent": {"C 2p": 61, "N 2p": 30, "O 2p": 1, "F 2p": 1, "the rest": 8}}, "ground_state": {"method": "r²SCAN+rVV10", "program": "our DFT code", "energy_above_hull_meV_per_atom": 184, "magnetic_order": "none"}, "notes_on_the_results": {"notes": ["What a shell has below the lowest energy that is counted, as in the 2s bands of N, O and F, is left out, so its count can be short. That limit may run through a band here, so the marks and centres of H 1s and N 2p may depend on it.", "The remaining notes are on the crystal's structure and ground state.", "Its volume ends 5% smaller than in the measured structure from which it began. The calculation leaves out thermal and zero-point expansion."]}, "run_times": {"this_property": ["Our DFT code, r²SCAN+rVV10 single point with density of states (46 atoms, 60 k-points, 540-point k-mesh for the density of states): 54 s on 16 vCPUs (AMD EPYC)."]}}